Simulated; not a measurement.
{"stack_from_the_bottom_up": "Al(111) | RhAl(110)", "subject": "The electrical resistance and the adhesion of a clean, sharp join of two conductors, as at the floor of a via in a chip's wiring.", "series": ["Sharp joins with Al(111) (what changes is the other conductor, and with it the match of the lattices)", "Sharp joins with RhAl(110) (what changes is the other conductor, and with it the match of the lattices)"], "method": {"structure": "Plane-wave PAW r²SCAN in our DFT code, at 0 K, with a smooth cutoff centred on 450 eV and no spin–orbit coupling. The slab has 135 atoms and 89 Å², with vacuum beyond it and a dipole correction. Its crystals share one plane lattice, at which each bulk was relaxed along the normal. Each lead's outer planes keep that bulk's spacing, and the upper ones move as one block. The rest was relaxed with 10 k-points in the plane and 0.2 eV of Gaussian smearing, without spin.", "search": "The learned potentials PET-MAD-XS and PET-MAD proposed forms, in 360 relaxations and short anneals. Those varied each crystal's translation and twin, and the number of each lead's atoms at its face (by whole formula units), which come from or go to its bulk. 2 of 2 independent searches ended within 0.01 J/m² of PET-MAD's lowest. r²SCAN relaxed 6 forms, and the lowest that kept both leads' crystals whole is given. The faces, their terminations and orientation, and the repeat were chosen, and not searched. The interfaces were kept sharp, so mixing and reaction weren't tried.", "resistance": "Landauer transmission at zero bias between two semi-infinite perfect crystals, from plane-wave PAW DFT in our DFT code, in r²SCAN, PBEsol and LAK (the meta-GGA of Lebeda, Aschebrock and Kümmel), all on one structure. The junction's potential comes from a slab of 257 atoms, with about 15 Å or more of each crystal, k-points that span 38 Å or more, a Gaussian smearing of 0.1 eV and no search for lower electronic states. Each crystal's potential comes from a bulk run of its own. The plane waves fade out smoothly around 450 eV in r²SCAN, 360 eV in PBEsol and 570 eV in LAK. The conductance per area, G, is averaged over the electrons' energies at 300 K, with the atoms at rest, and is summed over 58 inequivalent k-points in r²SCAN, on a fixed mesh of 14×8. With G₁ and G₂ the perfect crystals' ballistic conductances, the specific resistance is 1/G − (1/G₁ + 1/G₂)/2, a formula that takes the arriving electrons' directions to be randomised. 1 fΩ m² is 10⁻¹⁵ Ω m².", "adhesion": "The work of adhesion parts two materials. A bare lead is left with a perfect, pure face, for which any atoms come from or go to its bulk. Each half keeps the stack's plane lattice, and was shaken and relaxed by r²SCAN, with no search for reconstructions. The energies are single points with 18 k-points and 0.15 eV of smearing, extrapolated to none, each with a search for lower electronic states, which tries other magnetic orders in r²SCAN only. PBEsol and RPBE use r²SCAN's structures, scaled evenly to their own mean volume of the two leads."}, "checks_and_errors": {"resistance": "This method missed its lab check. On sharp joins of 27 pairs of elemental metals, the main method differed from the resistances measured in cold, mostly sputtered multilayers by a factor of 1.8 on average, with 16 too high, and several off by over threefold. A magnet counted by a quarter of the sum of its two spins' resistances. Without the 4 pairs that mix most in those samples the mean factor was 1.6. Where two pairs' measurements differ by over 75%, it ordered them rightly 83% of the time. Through a layer of h-BN it was many orders of magnitude under the one measurement, whose transferred sheet may not have been in clean contact. We found no usable measurement for a conducting liner, a residue or a compound's join. As a second code, SIESTA with TBtrans repeated 88 of our smaller junctions in PBEsol, on the same structures and by the same formula. Of those, 53 had a liner or residue, and 81 were drawn at random. It gave no result on 2 more. It hadn't finished 2 more. Our DFT code's whole resistance differed from SIESTA's by a median 1.9%, and by at most 17%.", "adhesion": "Works of adhesion missed our lab check, on 12 similar pairs, nearly all with Cu. Clean cells at 0 K differed from the measurements, most of which were made hot, by 99% of their size on average (10 too high).", "our_tests_of_these_stacks": "In 12 stacks, longer leads with refined k-points moved the resistance by under 4%, but by 9% through graphene. In eight, denser k-points moved the work by under 1%. Relaxing 4 Å more of each lead moved the work by up to 3%, and the resistance by up to 4% in six joins and by 5, 9 and 21% through three crystalline films. In 12 joins drawn at random, a search of twice the effort from another seed found a form over 0.01 J/m² lower once, by 0.02 J/m². Another orientation can change both values far more. ", "limits": "A real join is often rough, mixed or contaminated. A small repeat has no widely spaced misfit dislocations, and fixes the crystals' orientation and strain."}, "layers_in_r²SCAN": {"lower Al": {"crystal": "fcc", "surface_cells": 13, "principal_strains_in_the_plane_percent": [0.2, -1.3], "strain_along_the_normal_percent": 0.4}, "upper RhAl": {"crystal": "CsCl type", "surface_cells": 7, "principal_strains_in_the_plane_percent": [1.3, -0.2], "strain_along_the_normal_percent": -0.5, "least_angle_between_its_closest_rows_and_those_of_the_crystal_below_deg": 0}, "atoms_added_to_the_lower_and_the_upper_lead's_perfect_face": [0, 0]}, "resistance": {"by_method": {"r²SCAN": {"specific_resistance_fOhm_m2": 1.97, "conductance_per_fOhm_m2": 0.2805, "perfect_crystal's_ballistic_conductance_per_fOhm_m2": {"lower Al": 1.4, "upper RhAl": 0.404}, "percent_of_channels_reflected": {"lower Al": 80.0, "upper RhAl": 30.5}, "percent_that_must_reflect_for_want_of_a_channel_at_the_same_wavevector_of_this_cell": {"lower Al": 71.0, "upper RhAl": 0.0}, "change_in_the_resistance_on_every_other_k_point_percent": -1.8}, "PBEsol": {"specific_resistance_fOhm_m2": 1.83, "conductance_per_fOhm_m2": 0.2953, "perfect_crystal's_ballistic_conductance_per_fOhm_m2": {"lower Al": 1.49, "upper RhAl": 0.411}, "percent_of_channels_reflected": {"lower Al": 80.2, "upper RhAl": 28.1}, "percent_that_must_reflect_for_want_of_a_channel_at_the_same_wavevector_of_this_cell": {"lower Al": 72.0, "upper RhAl": 0.0}, "change_in_the_resistance_on_every_other_k_point_percent": -1.8}, "LAK": {"specific_resistance_fOhm_m2": 2.12, "conductance_per_fOhm_m2": 0.2656, "perfect_crystal's_ballistic_conductance_per_fOhm_m2": {"lower Al": 1.38, "upper RhAl": 0.39}, "percent_of_channels_reflected": {"lower Al": 80.7, "upper RhAl": 31.8}, "percent_that_must_reflect_for_want_of_a_channel_at_the_same_wavevector_of_this_cell": {"lower Al": 72.0, "upper RhAl": 0.0}, "change_in_the_resistance_on_every_other_k_point_percent": -1.4}}, "range_across_methods_as_percent_of_their_mean": 14.5, "what_it_adds_to_a_via_of_10_by_10_nm_in_r²SCAN_ohm": 19.7, "specific_resistance_if_the_join_scattered_every_electron_at_random_from_r²SCAN's_leads_fOhm_m2": 1.6}, "adhesion": {"lower Al | upper RhAl": {"work_of_adhesion_J_m2": {"r²SCAN": 2.75, "PBEsol": 2.86, "RPBE": 2.25}, "work_functions_of_the_parted_faces_in_r²SCAN_eV": {"lower half": 4.11, "upper half": 4.89}}}, "with_copper_for_comparison": {"Cu(111) | Al(111)": {"specific_resistance_fOhm_m2": {"r²SCAN": 0.381, "PBEsol": 0.328, "LAK": 0.408}, "work_of_adhesion_J_m2": {"r²SCAN": 2.55, "PBEsol": 2.68, "RPBE": 1.96}}}, "bonds_and_charges_in_r²SCAN": {"lower Al | upper RhAl": {"spacing_of_the_two_first_layers_A": 2.23, "their_ranges_of_heights_A": [0.22, 0.27], "pairs_of_the_two_materials": {"Al-Al": {"shortest_A": 2.71, "within_2.9_A": {"per_nm2": 16.9, "mean_A": 2.77}}, "Al-Rh": {"shortest_A": 2.52, "within_3.16_A": {"per_nm2": 22.5, "mean_A": 2.69}}}, "atoms_at_the_interface": {"lower Al": {"Al": {"atoms": 13}}, "upper RhAl": {"Rh": {"atoms": 7}, "Al": {"atoms": 7}}}}, "the leads' deeper relaxed planes": {"lower Al": {"Al": {"atoms": 26}}, "upper RhAl": {"Rh": {"atoms": 14}, "Al": {"atoms": 14}}}}, "structure": {"about": "The relaxed slab. Its first 26 atoms and its next 28 are perfect crystal, which the lower and the upper lead continue.", "cell_A": [[7.3846, 0.0, 0.0], [2.5505, 12.0286, 0.0], [0.0, 0.0, 33.0]], "atoms_A": [["Al", 3.149, 4.935, 8.816], ["Al", 2.601, 7.711, 8.816], ["Al", 9.438, 10.487, 8.816], ["Al", 6.34, 1.234, 8.816], ["Al", 5.793, 4.01, 8.816], ["Al", 5.245, 6.786, 8.816], ["Al", 4.698, 9.562, 8.816], ["Al", 1.6, 0.309, 8.816], ["Al", 1.052, 3.085, 8.816], ["Al", 7.889, 5.86, 8.816], ["Al", 7.342, 8.636, 8.816], ["Al", 6.794, 11.412, 8.816], ["Al", 3.696, 2.159, 8.816], ["Al", 2.09, 6.169, 6.5], ["Al", 8.927, 8.945, 6.5], ["Al", 8.379, 11.721, 6.5], ["Al", 5.281, 2.468, 6.5], ["Al", 4.734, 5.244, 6.5], ["Al", 4.186, 8.019, 6.5], ["Al", 3.639, 10.795, 6.5], ["Al", 0.541, 1.542, 6.5], ["Al", 7.378, 4.318, 6.5], ["Al", 6.83, 7.094, 6.5], ["Al", 6.283, 9.87, 6.5], ["Al", 3.185, 0.617, 6.5], ["Al", 2.637, 3.393, 6.5], ["Rh", 6.082, 9.171, 24.273], ["Rh", 1.095, 0.58, 24.273], ["Rh", 6.044, 4.016, 24.273], ["Rh", 3.608, 7.453, 24.273], ["Rh", 8.556, 10.89, 24.273], ["Rh", 3.57, 2.298, 24.273], ["Rh", 8.518, 5.735, 24.273], ["Al", 6.101, 11.749, 24.273], ["Al", 1.114, 3.157, 24.273], ["Al", 6.063, 6.594, 24.273], ["Al", 3.627, 10.031, 24.273], ["Al", 6.025, 1.439, 24.273], ["Al", 3.589, 4.875, 24.273], ["Al", 8.537, 8.312, 24.273], ["Rh", 4.864, 10.89, 26.37], ["Rh", 7.262, 2.298, 26.37], ["Rh", 4.826, 5.735, 26.37], ["Rh", 2.39, 9.171, 26.37], ["Rh", 4.788, 0.58, 26.37], ["Rh", 2.352, 4.016, 26.37], ["Rh", 7.3, 7.453, 26.37], ["Al", 2.333, 1.439, 26.37], ["Al", 7.281, 4.875, 26.37], ["Al", 4.845, 8.312, 26.37], ["Al", 9.793, 11.749, 26.37], ["Al", 4.807, 3.157, 26.37], ["Al", 2.371, 6.594, 26.37], ["Al", 7.319, 10.031, 26.37], ["Al", 6.305, 1.222, 15.846], ["Al", 5.883, 4.069, 15.795], ["Al", 5.352, 6.861, 15.741], ["Al", 4.656, 9.609, 15.68], ["Al", 1.524, 0.269, 15.717], ["Al", 1.109, 3.102, 15.876], ["Al", 8.011, 5.977, 15.72], ["Al", 7.349, 8.683, 15.652], ["Al", 6.707, 11.411, 15.773], ["Al", 3.69, 2.139, 15.777], ["Al", 3.27, 4.999, 15.84], ["Al", 2.658, 7.812, 15.656], ["Al", 9.365, 10.482, 15.669], ["Al", 5.296, 2.476, 13.523], ["Al", 4.746, 5.251, 13.481], ["Al", 4.19, 8.014, 13.395], ["Al", 3.618, 10.783, 13.428], ["Al", 0.528, 1.572, 13.49], ["Al", 7.407, 4.326, 13.509], ["Al", 6.831, 7.084, 13.424], ["Al", 6.261, 9.875, 13.395], ["Al", 3.18, 0.611, 13.479], ["Al", 2.644, 3.417, 13.513], ["Al", 2.115, 6.167, 13.438], ["Al", 8.912, 8.931, 13.403], ["Al", 8.351, 11.742, 13.439], ["Al", 4.218, 3.702, 11.166], ["Al", 3.679, 6.464, 11.113], ["Al", 3.118, 9.262, 11.114], ["Al", 0.017, 0.017, 11.135], ["Al", 6.858, 2.783, 11.158], ["Al", 6.318, 5.546, 11.146], ["Al", 5.772, 8.323, 11.099], ["Al", 5.208, 11.123, 11.125], ["Al", 2.115, 1.863, 11.16], ["Al", 1.578, 4.619, 11.141], ["Al", 8.413, 7.4, 11.122], ["Al", 7.861, 10.188, 11.108], ["Al", 4.756, 0.944, 11.147], ["Rh", 2.338, 3.991, 17.972], ["Rh", 7.317, 7.396, 17.855], ["Rh", 4.9, 10.939, 17.851], ["Rh", 7.215, 2.346, 17.959], ["Rh", 4.836, 5.658, 17.899], ["Rh", 2.436, 9.167, 17.854], ["Rh", 4.766, 0.652, 17.898], ["Al", 2.378, 6.563, 18.053], ["Al", 7.361, 10.034, 18.027], ["Al", 2.299, 1.456, 18.074], ["Al", 7.288, 4.856, 18.101], ["Al", 4.864, 8.293, 18.04], ["Al", 9.808, 11.773, 18.032], ["Al", 4.777, 3.152, 18.12], ["Rh", 8.519, 5.742, 20.117], ["Rh", 6.096, 9.172, 20.064], ["Rh", 1.09, 0.574, 20.104], ["Rh", 6.035, 4.021, 20.141], ["Rh", 3.617, 7.452, 20.082], ["Rh", 8.566, 10.89, 20.074], ["Rh", 3.555, 2.291, 20.137], ["Al", 8.547, 8.313, 20.016], ["Al", 6.106, 11.746, 20.045], ["Al", 1.104, 3.155, 20.102], ["Al", 6.065, 6.596, 20.048], ["Al", 3.64, 10.031, 20.018], ["Al", 6.017, 1.433, 20.082], ["Al", 3.586, 4.88, 20.088], ["Rh", 7.302, 7.461, 22.167], ["Rh", 4.866, 10.883, 22.164], ["Rh", 7.259, 2.293, 22.187], ["Rh", 4.825, 5.744, 22.18], ["Rh", 2.393, 9.172, 22.159], ["Rh", 4.788, 0.57, 22.176], ["Rh", 2.349, 4.019, 22.189], ["Al", 7.323, 10.028, 22.189], ["Al", 2.328, 1.43, 22.212], ["Al", 7.28, 4.883, 22.213], ["Al", 4.849, 8.316, 22.189], ["Al", 9.793, 11.741, 22.2], ["Al", 4.802, 3.156, 22.216], ["Al", 2.373, 6.603, 22.202]]}, "run_times": ["r²SCAN relaxation of a bulk crystal, in our DFT code (1 atoms): 4 s on 8 vCPUs (AMD EPYC).", "r²SCAN relaxation of a bulk crystal, in our DFT code (2 atoms): 11 s on 16 vCPUs (Intel Xeon).", "r²SCAN relaxation of the bulk crystals on their common plane lattice, in our DFT code (2 atoms): 56 s on 16 vCPUs (AMD EPYC 9755).", "search for the stack's forms with the learned potentials PET-MAD-XS and PET-MAD, 2 runs (135 atoms): 744 to 786 s each on 16 vCPUs (AMD EPYC).", "r²SCAN relaxation of the stack, in our DFT code, 6 runs (133 to 135 atoms): 102 to 145 s each on 16 vCPUs (AMD EPYC, Intel Xeon).", "r²SCAN single point of a strained bulk crystal, in our DFT code, 2 runs (1 to 2 atoms): 84 to 134 s each on 16 vCPUs (Intel Xeon).", "r²SCAN single point, in our DFT code (135 atoms): 732 s on 32 vCPUs (Intel Xeon).", "r²SCAN relaxation of one of the parted halves, in our DFT code, 2 runs (65 to 70 atoms): 25 to 52 s each on 16 vCPUs (AMD EPYC).", "r²SCAN single point, in our DFT code, 2 runs (65 to 70 atoms): 127 to 400 s each on 16 vCPUs (AMD EPYC).", "PBEsol relaxation of a bulk crystal, in our DFT code (1 atoms): 4 s on 8 vCPUs (AMD EPYC).", "PBEsol relaxation of a bulk crystal, in our DFT code (2 atoms): 8 s on 16 vCPUs (AMD EPYC).", "PBEsol single point, in our DFT code, 2 runs (65 to 70 atoms): 174 to 187 s each on 16 vCPUs (AMD EPYC, Intel Xeon).", "RPBE relaxation of a bulk crystal, in our DFT code (1 atoms): 5 s on 8 vCPUs (AMD EPYC).", "RPBE relaxation of a bulk crystal, in our DFT code (2 atoms): 9 s on 16 vCPUs (AMD EPYC).", "RPBE single point, in our DFT code, 2 runs (65 to 70 atoms): 92 to 400 s each on 16 vCPUs (AMD EPYC, Intel Xeon).", "PBEsol single point, in our DFT code (135 atoms): 207 s on 32 vCPUs (AMD EPYC).", "RPBE single point, in our DFT code (135 atoms): 182 s on 32 vCPUs (AMD EPYC).", "r²SCAN transmission in our DFT code (257 atoms): 924 s on 32 vCPUs (AMD EPYC).", "PBEsol transmission in our DFT code (257 atoms): 930 s on 32 vCPUs (Intel Xeon).", "LAK transmission in our DFT code (257 atoms): 3,043 s on 32 vCPUs (AMD EPYC)."]}